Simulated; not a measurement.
{"formula": "MnGa2I2Cl6", "space_group": "C2/m", "property": "magnetocrystalline anisotropy and orbital moments", "method": {"name": "r²SCAN with spin–orbit coupling, in the projected form, by second variation", "program": "dft", "known_error": "On insulators with first-row d³ or high-spin d⁵ ions in our tests, it missed the measured anisotropy by up to 0.35 meV per magnetic atom. On eight of those in the DFT code, second variation missed by up to 0.13 meV, which was half of that crystal's measured value, and gave the wrong sign for one with a tiny anisotropy. r²SCAN has no unique form for spins that can tilt. On 60 random magnets with small cells, in the DFT code but with older PAW data and coarser k-meshes, the spin–orbit part in its multicollinear form, which we trust less, differed from the projected form's by a median of 21%, and had the other sign for 6. In the projected form, second variation came within 10% of self-consistent runs for 56 of the 58 of those that had both."}, "notes": ["These values belong to the calculated collinear order, which may well not be the real one, and another order would have others.", "The anisotropy is for 0 K, and includes the dipolar energy. We haven't tested the orbital moments against measurements.", "The remaining notes are on the crystal's structure and ground state.", "In our tests on five chlorides and bromides, the gap in r²SCAN with a U was up to 1.5 eV too narrow.", "With spin–orbit coupling a gap in r²SCAN+U+rVV10 is usually too narrow, so it needn't be nearer the real one than the gap without.", "r²SCAN+U+rVV10 can choose the wrong magnetic order, or give one to a crystal that really has none."], "caution": "Some of these results are doubtful; see the notes after them.", "values": {"anisotropy_constant_MJ_per_m3": 0.0072, "anisotropy_energy_meV_per_magnetic_atom": 0.015, "easy_axis": "[−0.52 0 1]", "hard_axis": "[0.44 0 1]", "direction_is_clear_of_the_known_error": false, "spin_magnetisation_T": 0.18, "orbital_moments_μB": {"spins along [−0.52 0 1]": {"Mn": 0.004}, "spins along b": {"Mn": 0.005}}}, "structure": {"cell": {"a": 12.499, "b": 8.796, "c": 5.969, "beta": 93.29}, "sites": [["Mn", "2a", 0, 0, 0], ["Ga", "4i", 0.19, 0, 0.6276], ["I", "4i", 0.3819, 0, 0.7497], ["Cl", "4i", 0.1735, 0, 0.256], ["Cl", "8j", 0.0938, 0.191, 0.7574]], "relaxed_in": "r²SCAN+U+rVV10 (U = 1.7 eV on Mn)", "starting_structure": "a calculated one from the Open Quantum Materials Database"}, "ground_state": {"method": "r²SCAN+U+rVV10", "program": "dft", "energy_above_hull_meV_per_atom": 5, "magnetic_order": "ferromagnetic", "kind_of_order_is_decided_in_this_method": false}, "notes_on_the_results": {"notes": ["Spin–orbit coupling is added to the collinear state by second variation. In r²SCAN the spin moments within atomic spheres are Mn 4.47 μB. This calculation leaves out the U, so its moments and gap differ from the ground state's. Without spin–orbit coupling, and on a rough k-mesh, the gap is about 3.0 eV.", "The easiest direction comes out as [−0.52 0 1]. Spins along b cost 0.0148 meV per magnetic atom more, and along [0.44 0 1], the hardest, 0.0419. The barrier between the first two is K = 0.0072 MJ/m³, to within about 0.0001 from the k-points and their smearing. K is less than semilocal functionals usually miss by in an insulator, so which direction is easier isn't settled.", "In meV per magnetic atom, the energy along b less that along [−0.52 0 1] is made of +0.0081 from spin–orbit coupling in second variation and +0.0067 from the dipolar fields between the atoms (without a sample's shape). Half the change in each element's spin–orbit energy is Mn +0.0025, Ga +0.0021, I +0.0074, Cl −0.0052. That splits what two elements cause together equally between them, and would add up to the first part if second order were exact.", "Orbital moments are means over a site's atoms, projected on orthogonalised (Löwdin) atomic orbitals, in second variation, and positive where parallel to the atom's spin.", "The anisotropy field 2|K|/M would be 0.102 T and the hardness 0.54, but no field, magnetic hardness or energy product is given as a value, since K's sign isn't settled.", "The dipolar part is summed over the spin density of the run without spin–orbit coupling. It leaves out each atom's field on itself, taking an atom to be all the points that lie nearest to it. With touching spheres as the atoms, it would be +0.0043 meV per magnetic atom, in place of +0.0067.", "In its projected form, r²SCAN sees the spin density only along the direction that is being tested, so a tilt of the spins away from that direction has no exchange field.", "The finest k-mesh has 288 points, with a smearing of 0.05 eV. The directions are compared by their free energies at that smearing. The PAW data and the cutoff, of 528 eV, are the defaults of the DFT code.", "The remaining notes are on the crystal's structure and ground state.", "The magnetic order is undecided, since the lowest states are too close to rank with confidence.", "The gap depends on the order: in r²SCAN+U+rVV10 and on the same k-points, another state, with opposed spins and no net moment, has a gap that is 0.09 eV wider."]}, "run_times": {"this_property": ["r²SCAN single point (11 atoms, 36 k-points, spin-polarised): 21 s on 4 vCPUs (Intel Xeon).", "NumPy and SciPy, dipolar sum over the spin density: 12 s on 4 vCPUs (Intel Xeon).", "r²SCAN single point with force-theorem magnetic anisotropy, continued from the converged state (11 atoms, 36 k-points, 288-point k-mesh for the non-self-consistent bands, spin-polarised): 2.2 min on 4 vCPUs (Intel Xeon).", "Together these used 11 vCPU-minutes."]}}